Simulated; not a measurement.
{"material": "amorphous SiO₂/largely crystalline HfO₂ with an oxide layer of 75% Be and 25% Li", "family": "dipole layers between amorphous silica and largely crystalline hafnia", "design": {"dopant": "Li", "codopant": "Be", "share": 75}, "added_cations_1e14_per_cm2": {"Be": 5.44, "Li": 1.81}, "method": "Learned potentials made this structure. NEP89 quenched the two films, and PET-MAD relaxed them, and then, with every mass set to 25 u, melted the middle of the stack at 5000 K, held it at 3200 K for 4.5 ps, cooled it to 1400 K in 9 ps and then to 100 K, and relaxed it. r²SCAN at 500 eV (PAW, Γ point, dipole correction) then relaxed it for up to 12 steps, towards 0.12 eV/Å. Atoms tagged 0 stayed where the potentials put them, and those tagged 2 moved as one body. The undoped stacks' and crystalline oxides' values were calculated beforehand in the DFT code, with the same PAW files. A threshold shift is the vacuum step of a blank, which is the same stack with a layer of HfO₂, less this stack's.", "check_against_measurements": "This method missed its check: for six elements, differences between mean shifts were 0.32 V off, where 0.25 was allowed and predicting no change gives 0.44. That supports a large change's direction, and not its size. The other quantities are unchecked. No measured shift was compared for Be. No measured shift was compared for Li.", "limits": "There is no silicon channel, gate metal or fixed charge, and the layer was put at the interface by hand. The potentials have no explicit long-range electrostatics. PET-MAD's energies favour large dipoles more than r²SCAN's do, so it probably exaggerates differences between layers. The slab's free faces can set its gap. The melt's height is fixed by an assumed volume for each oxide, which the added thickness mostly repeats.", "note": "This is one small glass. Its step scatters from glass to glass by 0.6 to 1.2 V, depending on the layer, so only the mean of many is a prediction. A state's shares are as the DFT code divides it among the atoms, and another division would give other shares.", "zero_of_the_shifts": "The blank only adds HfO₂ to HfO₂, which should shift nothing, yet its vacuum step lies 0.26 ± 0.05 V from that of the stack with no layer, for an unknown cause. So the zero of these shifts is unsure by about that much, and those from the blank were mostly more negative than the measured ones. This layer's mean shift is negative from the blank and positive from the stack with no layer, so the calculation doesn't show which way it moves a threshold.", "threshold_shift_of_all_cells_V": {"mean": -0.21, "standard_error": 0.079, "cells": 128, "mean_from_the_stack_with_no_layer": 0.055}, "r2SCAN": {"vacuum_step_hafnia_less_silica_eV": -1.936, "slab_gap_eV": 4.123, "highest_filled_state_shares": {"Si": 0.03, "O": 0.94, "Hf": 0.0, "Be": 0.03, "Li": 0.0}, "lowest_empty_state_shares": {"Si": 0.0, "O": 0.4, "Hf": 0.59, "Be": 0.0, "Li": 0.0}, "threshold_shift_V": -0.206, "largest_force_left_eV_per_angstrom": 0.118, "dopants": {"Be": {"effective_coordination_number": 3.25, "oxygen_bond_angstrom": 1.59, "share_of_its_oxygens_on_Si": 0.59, "share_of_its_oxygens_on_Hf": 0.53}, "Li": {"effective_coordination_number": 3.76, "oxygen_bond_angstrom": 1.993, "share_of_its_oxygens_on_Si": 0.75, "share_of_its_oxygens_on_Hf": 0.75}}, "Si_O_Si_bridges": 39, "oxygens_on_one_Si": 18, "O_O_bonds": 0}, "structure_from_the_learned_potentials": {"cell_angstrom": [10.5, 10.5, 27.0], "elements": "Si Si O O O Si O Si Si O O Si O O Si O O O O O O Si O O Si Si Si Si O O O Si O O O O Si O Si O O O O O Si O O O Si O O Si O Si O O Si O O O Si O Si O O O O O Si O Si O Hf O Hf O O O O O O O O O Hf Hf Hf Hf O O O O O O O Hf Hf Hf O O O O O Hf Hf O O O O Hf O Hf O O O Hf O Hf Hf O Hf O O Hf O O O O Hf Hf Hf O Hf O O O O O Hf O Hf O O O O Be Li O Be Be O O O Li Be O O Be Be", "tags": "110100111011100001001011010000100110001000000011011111000101111100111011111111111121212121222112112221222221222212122122121212212121112121111222111111111111111", "positions_angstrom": [[9.209, 4.8, 12.601], [5.755, 7.555, 9.346], [6.332, 1.3, 5.02], [7.779, 10.18, 15.975], [5.314, 8.679, 8.227], [4.929, 1.329, 5.873], [2.213, 0.612, 11.844], [9.529, 3.382, 9.716], [0.577, 8.659, 10.533], [9.841, 3.925, 6.747], [4.659, 3.916, 10.785], [8.47, 10.215, 12.521], [9.977, 0.215, 12.208], [1.359, 10.039, 5.266], [8.41, 9.022, 7.214], [3.289, 8.158, 5.447], [5.456, 6.79, 6.243], [9.519, 4.474, 11.001], [3.045, 9.826, 7.459], [9.927, 9.384, 6.785], [4.333, 7.124, 9.961], [8.284, 3.799, 7.208], [3.88, 9.176, 12.002], [9.551, 8.033, 10.712], [10.483, 0.13, 5.911], [8.037, 7.437, 13.982], [7.74, 1.018, 5.794], [6.879, 6.454, 6.937], [4.402, 2.863, 5.953], [0.426, 1.409, 6.782], [1.229, 8.656, 12.087], [3.821, 6.833, 6.226], [3.861, 0.31, 5.183], [10.016, 10.252, 14.876], [8.274, 3.676, 13.317], [8.003, 7.577, 6.609], [0.567, 2.962, 7.173], [3.082, 6.84, 7.704], [2.742, 8.188, 12.674], [7.867, 2.301, 6.781], [8.279, 9.181, 8.806], [9.19, 0.723, 5.04], [6.716, 6.516, 8.557], [3.444, 5.372, 5.599], [4.472, 10.071, 8.233], [1.948, 3.514, 6.599], [7.937, 0.849, 13.573], [4.083, 10.496, 9.76], [2.856, 9.693, 5.829], [9.131, 7.366, 15.168], [9.394, 1.984, 10.496], [2.873, 6.789, 9.285], [6.745, 7.944, 10.571], [8.694, 0.684, 15.028], [8.104, 3.951, 8.8], [0.556, 2.949, 8.791], [3.469, 4.04, 6.549], [1.63, 7.733, 9.714], [7.447, 10.14, 6.576], [8.366, 8.754, 13.111], [4.298, 3.077, 12.086], [2.481, 8.757, 14.198], [1.447, 3.577, 13.397], [0.42, 10.104, 9.885], [3.98, 4.497, 8.054], [5.157, 0.792, 7.407], [2.621, 5.345, 10.041], [7.798, 10.165, 11.076], [3.676, 0.177, 11.325], [7.414, 4.981, 6.512], [8.129, 8.744, 10.314], [6.575, 7.735, 14.629], [7.747, 5.976, 17.947], [9.732, 7.744, 18.316], [9.404, 8.77, 16.647], [0.283, 4.78, 13.27], [7.404, 7.85, 17.304], [8.916, 2.11, 15.73], [9.643, 5.184, 18.231], [2.642, 3.81, 12.22], [5.128, 4.443, 15.747], [0.969, 2.535, 16.585], [2.564, 9.522, 21.972], [6.135, 10.414, 17.972], [2.562, 2.838, 20.446], [1.183, 0.163, 13.512], [6.061, 8.087, 20.452], [9.884, 3.855, 16.709], [4.312, 6.684, 19.966], [2.088, 0.641, 15.203], [9.563, 9.518, 21.977], [7.812, 9.206, 20.159], [2.561, 1.462, 21.919], [9.469, 2.534, 18.306], [2.462, 7.94, 18.322], [4.314, 0.173, 21.544], [2.736, 9.154, 16.302], [7.563, 1.297, 17.674], [2.562, 6.712, 21.921], [0.812, 9.205, 20.156], [0.815, 6.684, 19.965], [4.523, 1.481, 11.852], [0.812, 3.955, 20.153], [6.062, 2.839, 20.446], [7.813, 0.171, 21.545], [2.56, 4.27, 21.973], [7.811, 6.686, 19.966], [4.986, 3.354, 13.549], [4.311, 1.434, 19.962], [7.813, 5.422, 21.545], [0.815, 1.434, 19.961], [9.562, 2.838, 20.446], [5.947, 5.33, 18.218], [6.064, 4.267, 21.975], [4.47, 10.22, 16.077], [4.312, 5.422, 21.547], [7.814, 1.434, 19.962], [4.345, 1.106, 17.722], [0.813, 5.421, 21.544], [9.563, 6.709, 21.919], [0.727, 1.159, 17.956], [4.313, 3.956, 20.158], [4.366, 7.781, 16.795], [9.562, 8.088, 20.45], [2.47, 0.084, 17.784], [4.316, 9.208, 20.155], [9.562, 1.458, 21.915], [2.952, 5.567, 17.767], [2.564, 8.088, 20.449], [5.983, 8.855, 16.246], [0.813, 0.173, 21.542], [3.828, 2.446, 16.243], [6.802, 3.549, 14.95], [9.606, 0.031, 17.714], [6.062, 9.516, 21.98], [0.598, 5.348, 16.195], [9.563, 4.268, 21.973], [2.924, 2.708, 18.437], [4.368, 4.165, 17.663], [5.889, 2.566, 18.33], [0.912, 6.514, 17.822], [6.064, 1.456, 21.913], [7.813, 3.956, 20.156], [6.06, 6.707, 21.921], [6.512, 1.979, 16.009], [4.067, 3.501, 14.942], [0.388, 6.592, 14.837], [0.863, 8.126, 16.371], [3.86, 4.375, 9.534], [2.798, 5.364, 11.597], [7.97, 4.642, 16.234], [2.9, 6.612, 12.474], [2.441, 3.519, 14.671], [9.302, 2.188, 12.496], [10.209, 0.69, 10.637], [0.623, 2.202, 13.345], [8.444, 6.198, 12.97], [3.666, 6.961, 18.001], [2.277, 2.203, 15.702]]}, "structure_after_r2SCAN": {"cell_angstrom": [10.5, 10.5, 27.0], "elements": "Si Si O O O Si O Si Si O O Si O O Si O O O O O O Si O O Si Si Si Si O O O Si O O O O Si O Si O O O O O Si O O O Si O O Si O Si O O Si O O O Si O Si O O O O O Si O Si O Hf O Hf O O O O O O O O O Hf Hf Hf Hf O O O O O O O Hf Hf Hf O O O O O Hf Hf O O O O Hf O Hf O O O Hf O Hf Hf O Hf O O Hf O O O O Hf Hf Hf O Hf O O O O O Hf O Hf O O O O Be Li O Be Be O O O Li Be O O Be Be", "tags": "110100111011100001001011010000100110001000000011011111000101111100111011111111111121212121222112112221222221222212122122121212212121112121111222111111111111111", "positions_angstrom": [[9.378, 4.785, 12.541], [5.775, 7.564, 9.348], [6.332, 1.3, 5.02], [7.979, 10.144, 15.91], [5.314, 8.679, 8.227], [4.929, 1.329, 5.873], [2.3, 0.617, 11.792], [9.551, 3.36, 9.684], [0.625, 8.645, 10.501], [9.841, 3.925, 6.747], [4.797, 3.836, 10.693], [8.61, 10.203, 12.482], [10.104, 0.224, 12.147], [1.359, 10.039, 5.266], [8.41, 9.022, 7.214], [3.289, 8.158, 5.447], [5.456, 6.79, 6.243], [9.63, 4.465, 10.943], [3.045, 9.826, 7.459], [9.927, 9.384, 6.785], [4.363, 7.099, 9.958], [8.284, 3.799, 7.208], [3.959, 9.153, 11.953], [9.599, 8.018, 10.676], [10.483, 0.13, 5.911], [8.231, 7.412, 13.921], [7.74, 1.018, 5.794], [6.879, 6.454, 6.937], [4.402, 2.863, 5.953], [0.426, 1.409, 6.782], [1.303, 8.65, 12.051], [3.821, 6.833, 6.226], [3.861, 0.31, 5.183], [10.187, 10.217, 14.796], [8.472, 3.66, 13.285], [8.003, 7.577, 6.609], [0.567, 2.962, 7.173], [3.082, 6.84, 7.704], [2.818, 8.17, 12.62], [7.867, 2.301, 6.781], [8.279, 9.181, 8.806], [9.19, 0.723, 5.04], [6.716, 6.516, 8.557], [3.444, 5.372, 5.599], [4.472, 10.071, 8.233], [1.948, 3.514, 6.599], [8.09, 0.841, 13.535], [4.126, 10.519, 9.746], [2.856, 9.693, 5.829], [9.324, 7.324, 15.107], [9.42, 1.96, 10.459], [2.908, 6.75, 9.283], [6.77, 7.947, 10.575], [8.871, 0.655, 14.966], [8.104, 3.951, 8.8], [0.556, 2.949, 8.791], [3.469, 4.04, 6.549], [1.656, 7.674, 9.714], [7.447, 10.14, 6.576], [8.557, 8.744, 13.08], [4.446, 3.045, 12.02], [2.594, 8.758, 14.138], [1.609, 3.551, 13.343], [0.477, 10.079, 9.831], [3.98, 4.497, 8.054], [5.157, 0.792, 7.407], [2.684, 5.307, 10.049], [7.871, 10.148, 11.078], [3.763, 0.167, 11.311], [7.414, 4.981, 6.512], [8.165, 8.727, 10.31], [6.769, 7.693, 14.565], [7.985, 5.95, 17.838], [9.939, 7.684, 18.216], [9.609, 8.743, 16.571], [0.462, 4.765, 13.181], [7.596, 7.833, 17.247], [9.141, 2.049, 15.704], [9.886, 5.14, 18.134], [2.793, 3.776, 12.162], [5.324, 4.44, 15.657], [1.205, 2.558, 16.52], [2.81, 9.48, 21.861], [6.353, 10.396, 17.872], [2.808, 2.796, 20.336], [1.314, 0.142, 13.475], [6.307, 8.045, 20.341], [10.097, 3.835, 16.608], [4.558, 6.642, 19.855], [2.25, 0.631, 15.161], [9.809, 9.476, 21.866], [8.057, 9.164, 20.049], [2.807, 1.42, 21.808], [9.7, 2.502, 18.21], [2.69, 7.908, 18.216], [4.56, 0.131, 21.433], [2.94, 9.131, 16.235], [7.791, 1.282, 17.586], [2.808, 6.67, 21.811], [1.058, 9.163, 20.046], [1.061, 6.642, 19.854], [4.635, 1.436, 11.873], [1.058, 3.913, 20.043], [6.308, 2.797, 20.336], [8.059, 0.129, 21.434], [2.806, 4.228, 21.862], [8.056, 6.644, 19.855], [5.161, 3.362, 13.46], [4.557, 1.392, 19.852], [8.058, 5.38, 21.434], [1.06, 1.392, 19.85], [9.808, 2.796, 20.335], [6.189, 5.31, 18.118], [6.309, 4.225, 21.865], [4.675, 10.189, 15.973], [4.558, 5.38, 21.437], [8.059, 1.392, 19.851], [4.577, 1.077, 17.602], [1.059, 5.379, 21.434], [9.808, 6.667, 21.809], [0.956, 1.138, 17.84], [4.558, 3.914, 20.048], [4.58, 7.753, 16.7], [9.808, 8.046, 20.34], [2.701, 0.06, 17.71], [4.561, 9.166, 20.044], [9.808, 1.416, 21.804], [3.179, 5.538, 17.669], [2.809, 8.046, 20.339], [6.19, 8.83, 16.167], [1.059, 0.131, 21.432], [4.052, 2.421, 16.128], [6.979, 3.537, 14.862], [9.854, -0.01, 17.628], [6.308, 9.474, 21.87], [0.81, 5.332, 16.075], [9.809, 4.226, 21.863], [3.175, 2.684, 18.329], [4.604, 4.14, 17.575], [6.129, 2.546, 18.225], [1.137, 6.473, 17.707], [6.309, 1.414, 21.803], [8.059, 3.914, 20.046], [6.305, 6.665, 21.811], [6.727, 1.956, 15.909], [4.264, 3.494, 14.852], [0.606, 6.608, 14.741], [1.066, 8.099, 16.286], [3.93, 4.348, 9.527], [2.857, 5.346, 11.591], [8.179, 4.608, 16.141], [2.964, 6.59, 12.462], [2.632, 3.503, 14.595], [9.44, 2.169, 12.444], [10.284, 0.685, 10.577], [0.763, 2.192, 13.324], [8.612, 6.181, 12.9], [3.881, 6.931, 17.879], [2.492, 2.193, 15.617]]}, "run_times": ["melt and quench of 2 cells with the learned potential PET-MAD, 64 runs (159 atoms): 2,230 to 5,603 s each on 4 vCPUs (AMD EPYC, Intel Xeon).", "r²SCAN relaxation, 128 runs (159 atoms): 107 to 1,411 s each on 16 vCPUs (AMD EPYC, Intel Xeon).", "HSE06 single point, 4 runs (159 atoms): 487 to 757 s each on 16 vCPUs (AMD EPYC, Intel Xeon)."]}